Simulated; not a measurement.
{"material": "TiAl(101) on LaOBr(001) (matlockite structure)", "family": "metal films on oxides and halides", "design": {"metal": "TiAl(101)", "substrate": "LaOBr(001)"}, "interface": "TiAl(101) on LaOBr(001) (matlockite structure)", "metal_structure": "L1₀", "model": "A clean film on a clean face, at 0 K. It is strained to a common cell with at least six of its atoms to a layer, and never to a smaller one or a multiple of that, even where the two lattices match, so it usually meets the face at many different sites. The work of adhesion is the work to part them, or twice the metal's surface energy if that is less. The contact angle follows from it by the Young–Dupré equation.", "method": "r²SCAN+rVV10 with PAW at 450 eV, in the DFT code. The learned potential PET-MAD searched for the face's reconstruction and the film's placing, and DFT relaxed the lowest that it found, with the ceramic's lower half held and the film's outer layers rigid. There is no dipole correction. Each material's crystal and surface energy, and an insulator's band edges, were calculated once beforehand, and aren't among this design's timed runs.", "check_against_measurements": {"summary": "The work of adhesion was compared with published wetting, mostly read at second hand (Harding 1970, Ogino 1973, Li 1992, Gladkikh 2015, and others). Nearly all is of liquid drops, whose works were divided by 0.78, the median ratio of the liquids' measured tensions to the calculated surface energies. On 46 pairs, changes were 0.73 J/m² off, against 0.84 for predicting none, but changes of substrate alone were no better than predicting none, and Fe, Co and Ni on silica came out about 1 J/m² too low. So the least change is supported only for a change of metal. A single contact angle, fitted to all pairs, does better, at 0.60. Pairs that reacted in the laboratory were left out, though some are allowed here, such as Ti on MgO. The angle was not scored, and the height and the barrier are unchecked. Three pairs that were found later, on Y₂O₃ and BaTiO₃, were missed by 0.4 to 0.6 J/m², and leave those figures nearly as they are. Only 16 of the listed crystals were compared, so the rest are unchecked, as are films of Sb, Bi and compounds.", "properties": {"work of adhesion": {"bar": "missed, with an error in a change of 0.73 J/m² where at most 0.45 was allowed, and 73% of signs right where 80% were needed", "least_change_taken_as_resolved": "0.8 J/m²"}}, "failed": {"a work of adhesion's change between two substrates": "an error in a change of 0.68 J/m², against a bar of 0.45 and 0.60 for predicting no change"}}, "warnings": ["The film is perfectly ordered, and none of its elements is let gather at a face. Its contact angle is only formal."], "work_of_adhesion_J_per_m2": 0.34, "work_to_part_J_per_m2": 0.34, "work_to_part_before_sides_relax_J_per_m2": 0.47, "work_to_part_by_PET_MAD_J_per_m2": 0.29, "given_back_as_sides_relax_J_per_m2": {"film": 0.04, "ceramic": 0.08}, "contact_angle_degrees": 146, "metal_surface_energy_J_per_m2": 2.05, "ceramic_surface_energy_mean_of_both_faces_J_per_m2": 0.23, "first_layer_above_highest_ceramic_atom_angstrom": 2.58, "first_layer_to_nearest_ceramic_atom": {"Al–Br": {"least_angstrom": 3.18, "mean_angstrom": 3.46, "film_atoms": 6, "film_atoms_near_the_least": 4, "near_means_within_angstrom": 0.35}, "Al–La": {"least_angstrom": 4.19, "mean_angstrom": 4.6, "film_atoms": 6, "film_atoms_near_the_least": 1, "near_means_within_angstrom": 0.35}, "Al–O": {"least_angstrom": 5.55, "mean_angstrom": 5.68, "film_atoms": 6, "film_atoms_near_the_least": 6, "near_means_within_angstrom": 0.35}, "Ti–Br": {"least_angstrom": 2.77, "mean_angstrom": 3.07, "film_atoms": 6, "film_atoms_near_the_least": 4, "near_means_within_angstrom": 0.35}, "Ti–La": {"least_angstrom": 4.54, "mean_angstrom": 4.72, "film_atoms": 6, "film_atoms_near_the_least": 4, "near_means_within_angstrom": 0.35}, "Ti–O": {"least_angstrom": 5.47, "mean_angstrom": 5.67, "film_atoms": 6, "film_atoms_near_the_least": 5, "near_means_within_angstrom": 0.35}}, "in_the_top_angstrom_of_a_cell_of_the_bare_face": "1 Br", "area_angstrom2": 85.8, "film_principal_strains": [0.0339, -0.0003], "angle_as_laid_between_film_shortest_in_plane_bond_and_face_shortest_repeat_degrees": 14.0, "k_mesh": [5, 2, 1], "electron_barrier_with_HSE06_edges_eV": 1.26, "ceramic_HSE06_gap_on_its_mesh_eV": 5.18, "barrier_range_over_the_middle_atoms_eV": 0.27, "barrier_definition": "The bulk's HSE06 conduction edge, lined up on the electrostatic potential at the slab's middle atoms, less the slab's r²SCAN+rVV10 Fermi level. The range is the span of those atoms' line-ups. That span is between single sites of a thin, relaxed slab, and isn't the mean's error. In 173 test designs the innermost atoms alone moved the mean by at most about 0.25 eV.", "bulk_HSE06_and_r2SCAN_edges_seconds_on_16_CPUs": 27, "crystals": ["LaOBr is indexed in P4/nmm, with a = 4.143 Å, c = 7.410 Å, as DFT relaxed it. It started from the Crystallography Open Database's entry 1530049, which PET-MAD relaxed first.", "TiAl is indexed in P4/mmm, with a = 2.806 Å, c = 4.057 Å, as DFT relaxed it. It started from the Materials Project's entry mp-1953, which PET-MAD relaxed first."], "structure_relaxed_by_PET_MAD": {"cell_angstrom": [[4.143, 4.143, 0.0], [-12.43, 8.287, 0.0], [0.0, 0.0, 33.743]], "elements": ["Br", "Br", "Br", "Br", "Br", "La", "La", "La", "La", "La", "O", "O", "O", "O", "O", "O", "O", "O", "O", "O", "La", "La", "La", "La", "La", "Br", "Br", "Br", "Br", "Br", "Br", "Br", "Br", "Br", "Br", "La", "La", "La", "La", "La", "O", "O", "O", "O", "O", "O", "O", "O", "O", "O", "La", "La", "La", "La", "La", "Br", "Br", "Br", "Br", "Br", "Ti", "Ti", "Ti", "Ti", "Ti", "Ti", "Al", "Al", "Al", "Al", "Al", "Al", "Ti", "Ti", "Ti", "Ti", "Ti", "Ti", "Al", "Al", "Al", "Al", "Al", "Al", "Ti", "Ti", "Ti", "Ti", "Ti", "Ti", "Al", "Al", "Al", "Al", "Al", "Al", "Ti", "Ti", "Ti", "Ti", "Ti", "Ti", "Al", "Al", "Al", "Al", "Al", "Al"], "positions_angstrom": [[-6.217, 8.285, 5.5], [-2.073, 4.141, 5.5], [-2.073, 8.285, 5.5], [-10.36, 8.285, 5.5], [2.07, 4.141, 5.5], [-8.289, 10.357, 7.087], [-4.145, 6.213, 7.087], [-8.289, 6.213, 7.087], [-0.002, 2.07, 7.087], [-0.002, 6.213, 7.087], [-8.289, 8.285, 8.278], [-4.146, 4.142, 8.278], [-4.146, 8.285, 8.278], [4.141, 4.142, 8.278], [-0.002, 4.142, 8.278], [-6.217, 10.357, 8.278], [-2.074, 6.214, 8.278], [-6.217, 6.214, 8.278], [2.07, 2.07, 8.278], [-2.074, 2.07, 8.278], [-6.217, 8.285, 9.472], [-2.074, 4.142, 9.472], [-2.074, 8.285, 9.472], [-10.36, 8.285, 9.472], [2.07, 4.142, 9.472], [-8.287, 10.359, 10.97], [-4.143, 6.215, 10.97], [-8.287, 6.215, 10.97], [0.0, 2.072, 10.97], [0.0, 6.215, 10.97], [-6.157, 8.286, 13.06], [-2.078, 4.165, 13.16], [-6.155, 4.14, 13.134], [-10.371, 8.311, 13.042], [2.025, 4.183, 13.106], [-8.29, 10.381, 14.453], [-4.096, 6.253, 14.581], [-8.232, 6.245, 14.468], [-0.027, 2.086, 14.53], [0.005, 6.236, 14.644], [-8.255, 8.315, 15.645], [-4.112, 4.189, 15.894], [-4.084, 8.351, 15.796], [4.129, 4.154, 15.729], [-0.011, 4.132, 15.867], [-6.178, 10.389, 15.666], [-2.057, 6.25, 15.89], [-6.152, 6.264, 15.798], [2.041, 2.077, 15.732], [-2.06, 2.08, 15.876], [-6.206, 8.38, 16.88], [-2.06, 4.162, 17.033], [-2.061, 8.378, 16.996], [-10.328, 8.279, 16.844], [2.104, 4.097, 16.947], [-8.3, 10.281, 18.348], [-4.112, 6.622, 18.818], [-8.219, 6.565, 18.536], [0.042, 1.498, 18.911], [0.025, 6.143, 18.567], [-6.926, 12.826, 21.375], [-4.172, 12.078, 21.218], [-9.661, 13.549, 21.344], [-12.44, 14.237, 21.255], [-15.247, 14.909, 21.318], [-13.814, 19.722, 21.328], [-6.233, 10.034, 21.313], [-15.853, 17.642, 21.426], [-8.988, 10.786, 21.345], [-7.523, 15.717, 21.391], [-10.359, 16.32, 21.313], [-13.192, 16.923, 21.405], [-7.823, 9.485, 23.589], [-17.484, 17.079, 23.636], [-6.434, 14.34, 23.636], [-9.173, 15.047, 23.614], [-11.945, 15.721, 23.632], [-14.727, 16.374, 23.683], [-5.734, 11.568, 23.59], [-15.413, 19.18, 23.605], [-8.506, 12.28, 23.62], [-11.251, 12.996, 23.631], [-14.02, 13.652, 23.592], [-12.66, 18.479, 23.609], [-7.327, 11.06, 25.936], [-16.995, 18.656, 25.936], [-10.089, 11.75, 25.936], [-8.708, 16.584, 25.936], [-11.471, 17.275, 25.936], [-14.233, 17.965, 25.936], [-5.255, 13.131, 25.936], [-14.923, 20.728, 25.936], [-8.018, 13.822, 25.936], [-10.78, 14.512, 25.936], [-13.542, 15.203, 25.936], [-16.305, 15.894, 25.936], [-6.88, 12.624, 28.243], [-4.118, 11.934, 28.243], [-9.642, 13.315, 28.243], [-12.405, 14.005, 28.243], [-15.167, 14.696, 28.243], [-13.786, 19.53, 28.243], [-6.19, 9.862, 28.243], [-15.858, 17.458, 28.243], [-8.952, 10.552, 28.243], [-7.571, 15.386, 28.243], [-10.333, 16.077, 28.243], [-13.095, 16.768, 28.243]]}, "structure_relaxed_by_DFT": {"cell_angstrom": [[4.143, 4.143, 0.0], [-12.43, 8.287, 0.0], [0.0, 0.0, 33.743]], "elements": ["Br", "Br", "Br", "Br", "Br", "La", "La", "La", "La", "La", "O", "O", "O", "O", "O", "O", "O", "O", "O", "O", "La", "La", "La", "La", "La", "Br", "Br", "Br", "Br", "Br", "Br", "Br", "Br", "Br", "Br", "La", "La", "La", "La", "La", "O", "O", "O", "O", "O", "O", "O", "O", "O", "O", "La", "La", "La", "La", "La", "Br", "Br", "Br", "Br", "Br", "Ti", "Ti", "Ti", "Ti", "Ti", "Ti", "Al", "Al", "Al", "Al", "Al", "Al", "Ti", "Ti", "Ti", "Ti", "Ti", "Ti", "Al", "Al", "Al", "Al", "Al", "Al", "Ti", "Ti", "Ti", "Ti", "Ti", "Ti", "Al", "Al", "Al", "Al", "Al", "Al", "Ti", "Ti", "Ti", "Ti", "Ti", "Ti", "Al", "Al", "Al", "Al", "Al", "Al"], "positions_angstrom": [[-6.217, 8.285, 5.5], [-2.073, 4.141, 5.5], [-2.073, 8.285, 5.5], [-10.36, 8.285, 5.5], [2.07, 4.141, 5.5], [-8.289, 10.357, 7.087], [-4.145, 6.213, 7.087], [-8.289, 6.213, 7.087], [-0.002, 2.07, 7.087], [-0.002, 6.213, 7.087], [-8.289, 8.285, 8.278], [-4.146, 4.142, 8.278], [-4.146, 8.285, 8.278], [4.141, 4.142, 8.278], [-0.002, 4.142, 8.278], [-6.217, 10.357, 8.278], [-2.074, 6.214, 8.278], [-6.217, 6.214, 8.278], [2.07, 2.07, 8.278], [-2.074, 2.07, 8.278], [-6.217, 8.285, 9.472], [-2.074, 4.142, 9.472], [-2.074, 8.285, 9.472], [-10.36, 8.285, 9.472], [2.07, 4.142, 9.472], [-8.287, 10.359, 10.97], [-4.143, 6.215, 10.97], [-8.287, 6.215, 10.97], [0.0, 2.072, 10.97], [0.0, 6.215, 10.97], [-6.172, 8.271, 13.009], [-2.074, 4.158, 13.121], [-6.153, 4.118, 13.088], [-10.383, 8.312, 13.002], [2.014, 4.187, 13.075], [-8.306, 10.374, 14.48], [-4.095, 6.226, 14.592], [-8.247, 6.224, 14.485], [-0.039, 2.091, 14.565], [0.005, 6.23, 14.69], [-8.275, 8.3, 15.605], [-4.114, 4.18, 15.884], [-4.096, 8.316, 15.735], [4.111, 4.153, 15.697], [-0.023, 4.129, 15.873], [-6.202, 10.37, 15.613], [-2.063, 6.237, 15.878], [-6.158, 6.238, 15.742], [2.022, 2.075, 15.718], [-2.066, 2.081, 15.864], [-6.218, 8.348, 16.868], [-2.063, 4.158, 17.088], [-2.082, 8.365, 17.0], [-10.345, 8.259, 16.845], [2.097, 4.094, 16.973], [-8.28, 10.292, 18.224], [-4.163, 6.544, 18.666], [-8.273, 6.374, 18.292], [0.021, 1.628, 18.732], [0.033, 6.207, 18.486], [-6.932, 12.801, 21.391], [-4.171, 12.102, 21.282], [-9.683, 13.524, 21.314], [-12.453, 14.218, 21.245], [-15.242, 14.906, 21.282], [-13.825, 19.74, 21.322], [-6.23, 10.049, 21.254], [-15.843, 17.655, 21.374], [-8.985, 10.783, 21.318], [-7.528, 15.7, 21.349], [-10.362, 16.317, 21.269], [-13.182, 16.932, 21.371], [-7.814, 9.499, 23.572], [-17.48, 17.086, 23.605], [-6.436, 14.355, 23.6], [-9.186, 15.043, 23.572], [-11.955, 15.715, 23.6], [-14.731, 16.372, 23.646], [-5.739, 11.563, 23.577], [-15.415, 19.168, 23.58], [-8.518, 12.27, 23.588], [-11.263, 12.982, 23.584], [-14.036, 13.64, 23.548], [-12.661, 18.468, 23.566], [-7.336, 11.035, 25.878], [-17.004, 18.631, 25.878], [-10.098, 11.726, 25.878], [-8.717, 16.56, 25.878], [-11.479, 17.25, 25.878], [-14.241, 17.941, 25.878], [-5.264, 13.107, 25.878], [-14.932, 20.703, 25.878], [-8.026, 13.797, 25.878], [-10.788, 14.488, 25.878], [-13.551, 15.178, 25.878], [-16.313, 15.869, 25.878], [-6.889, 12.599, 28.186], [-4.126, 11.909, 28.186], [-9.651, 13.29, 28.186], [-12.413, 13.98, 28.186], [-15.176, 14.671, 28.186], [-13.794, 19.505, 28.186], [-6.198, 9.837, 28.186], [-15.866, 17.433, 28.186], [-8.96, 10.528, 28.186], [-7.579, 15.362, 28.186], [-10.342, 16.052, 28.186], [-13.104, 16.743, 28.186]]}, "notes_on_the_results": {"warnings": ["The ceramic's top, from which the height is taken, is at its highest Br, and 0.26 Å above the bare face's. Of the atoms in its outer 1 Å, 2 of 5 Br have risen by 0.19 to 0.26 Å and 2 of 5 Br have sunk by 0.18 to 0.25 Å. The rest have kept their heights within 0.1 Å."]}, "run_times": ["search of a film's placings with PET-MAD (108 atoms): 65 s on 16 vCPUs (AMD EPYC).", "r²SCAN+rVV10 relaxation of a slab, 5 runs (48 to 108 atoms): 27 to 370 s each on 16 vCPUs (AMD EPYC, Intel Xeon).", "r²SCAN+rVV10 levels of a slab (108 atoms): 106 s on 16 vCPUs (Intel Xeon)."]}